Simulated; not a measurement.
{"formula": "Sc5In2Si2", "space_group": "Cmce", "property": "Bader charges", "method": {"name": "r²SCAN, with Bader's analysis of the density", "program": "our DFT code", "known_error": "In our tests on over 100 crystals, our DFT code's and VASP's mean charges of an element differed by 0.01 e in the median, and by about 0.3 e at most, in perchlorates, where our DFT code's match a calculation with all the electrons."}, "notes": ["Sites are numbered by element in the order of the structure's list, and are given only where an element's atoms differ by 0.05 e or more.", "A Bader charge is not an oxidation state: in a salt it's usually smaller, and in an alloy it also counts how the atoms share the space.", "Our own script averages the atoms' charges, and gives any maximum of the density on a bond between two like atoms of a non-metal or metalloid to those atoms.", "Electrons between the atoms, as in an electride, count as an atom's unless the density has a maximum there."], "structure": {"cell": {"a": 14.938, "b": 7.181, "c": 7.144}, "sites": [["Sc", "4a", 0, 0, 0], ["Sc", "16g", 0.1215, 0.1808, 0.3213], ["In", "8d", 0.2223, 0, 0], ["Si", "8f", 0, 0.1225, 0.6238]], "relaxed_in": "r²SCAN", "starting_structure": "a calculated one from the Alexandria database"}, "values": {"mean_charges_e": {"Sc": 1.43, "In": -1.52, "Si": -2.05}, "charges_of_unlike_sites_e": {"Sc1": 1.37, "Sc2": 1.44}, "mean_basin_volumes_Å3": {"Sc": 12.7, "In": 36.1, "Si": 28.1}}, "ground_state": {"method": "r²SCAN", "program": "our DFT code", "energy_above_hull_meV_per_atom": 53, "magnetic_order": "none"}, "run_times": {"this_property": ["Our DFT code, r²SCAN single point with Bader charges (18 atoms, 256 k-points): 23 s on 16 vCPUs (AMD EPYC)."]}}